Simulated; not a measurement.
{"formula": "Sc7Co2Te2", "space_group": "Imm2", "property": "altermagnetism and spin splitting", "method": {"name": "r²SCAN", "program": "dft", "known_error": "Its classing of a given order agreed with a second analysis for all 137 antiferromagnets in our tests, so it is as sure as the calculated order and structure."}, "notes": ["The values leave out spin–orbit coupling."], "caution": "The crystal's structure or ground state is in some doubt; see the notes after the results.", "structure": {"cell": {"a": 3.646, "b": 14.533, "c": 8.848}, "sites": [["Sc", "2a", 0, 0, 0], ["Sc", "4d", 0, 0.1361, 0.417], ["Sc", "4d", 0, 0.3134, 0.6262], ["Sc", "4d", 0, 0.3501, 0.2702], ["Co", "4d", 0, 0.2369, 0.9354], ["Te", "2a", 0, 0, 0.6654], ["Te", "2b", 0, 0.5, 0.7638]], "relaxed_in": "r²SCAN", "starting_structure": "a calculated one, made by putting other elements into a structure from the Materials Project or the Crystallography Open Database and relaxing it with the learned potential PET-OMat"}, "values": {"is_altermagnet": false, "largest_spin_moment_within_a_sphere_μB": 0.31}, "ground_state": {"method": "r²SCAN", "program": "dft", "energy_above_hull_meV_per_atom": 30, "magnetic_order": "antiferromagnetic"}, "notes_on_the_results": {"notes": ["In the calculated order, spins are parallel out to 3.65 Å, and opposed in half of the Co–Co pairs at 4.80 Å. The real crystal's pattern can be another.", "It isn't an altermagnet, since a translation takes one spin's atoms to the other's, which makes the two spins' bands the same at every k-point. None of the orders that were searched is one.", "The remaining notes are on the crystal's structure and ground state.", "DFT often gives a metal weak moments that the real one lacks, so this one's may not be real.", "In its magnetic order, a distortion shifts atoms by up to 0.02 Å, which is averaged out in the structure that is given."]}}